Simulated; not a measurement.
{"formula": "EuAlF5", "space_group": "Immm", "property": "Bader charges", "method": {"name": "r²SCAN, with Bader's analysis of the density", "program": "our DFT code", "known_error": "In our tests on over 100 crystals, our DFT code's and VASP's mean charges of an element differed by 0.01 e in the median, and by about 0.3 e at most, in perchlorates, where our DFT code's match a calculation with all the electrons."}, "notes": ["A Bader charge is not an oxidation state: in a salt it's usually smaller, and in an alloy it also counts how the atoms share the space.", "Our own script averages the atoms' charges, and gives any maximum of the density on a bond between two like atoms of a non-metal or metalloid to those atoms.", "The remaining notes are on the crystal's structure and ground state.", "r²SCAN can make the volume of a compound of divalent Eu 5% too small.", "Going by its formulas, the lowest mixture of competing phases holds more trivalent Eu than the crystal does. r²SCAN binds that ion too weakly, and so puts the crystal too low against that mixture, by up to about 30 meV per atom.", "r²SCAN puts europium's filled 4f states too high, so the real gap may be much wider than r²SCAN's.", "r²SCAN can choose the wrong magnetic order, or give one to a crystal that really has none."], "caution": "The crystal's structure or ground state is in some doubt; see the notes after the results.", "structure": {"cell": {"a": 3.781, "b": 6.716, "c": 8.27}, "sites": [["Eu", "2a", 0, 0, 0], ["Al", "2c", 0.5, 0.5, 0], ["F", "2d", 0.5, 0, 0.5], ["F", "4h", 0, 0.2702, 0.5], ["F", "4i", 0, 0, 0.2872]], "relaxed_in": "r²SCAN", "starting_structure": "a calculated one, made by putting other elements into a structure from the Materials Project or the Crystallography Open Database and relaxing it with the learned potential PET-OMat"}, "values": {"mean_charges_e": {"Eu": 1.73, "Al": 2.65, "F": -0.88}, "mean_basin_volumes_Å3": {"Eu": 19.5, "Al": 3.1, "F": 16.2}}, "ground_state": {"method": "r²SCAN", "program": "our DFT code", "energy_above_hull_meV_per_atom": 57, "magnetic_order": "ferromagnetic", "kind_of_order_is_decided_in_this_method": false}, "notes_on_the_results": {"notes": ["The remaining notes are on the crystal's structure and ground state.", "The crystal lies 57 meV per atom above another structure of this formula, one built by analogy with a form of BaAlF₅, in space group P2_12_12_1.", "The magnetic order is undecided, since the lowest states are too close to rank with confidence.", "The gap depends on the order: in r²SCAN and on the same k-points, another state, with opposed spins and no net moment, has a gap that is 0.14 eV wider."]}, "run_times": {"this_property": ["Our DFT code, r²SCAN single point with Bader charges (7 atoms, 360 k-points, spin-polarised): 37 s on 4 vCPUs (Intel Xeon)."]}}